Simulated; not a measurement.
{"material": "amorphous SiO₂/largely crystalline HfO₂ with an oxide layer of 75% B and 25% Ag", "family": "dipole layers between amorphous silica and largely crystalline hafnia", "design": {"dopant": "Ag", "codopant": "B", "share": 75}, "added_cations_1e14_per_cm2": {"Ag": 1.81, "B": 5.44}, "method": "Learned potentials made this structure. NEP89 quenched the two films, and PET-MAD relaxed them, and then, with every mass set to 25 u, melted the middle of the stack at 5000 K, held it at 3200 K for 4.5 ps, cooled it to 1400 K in 9 ps and then to 100 K, and relaxed it. r²SCAN at 500 eV (PAW, Γ point, dipole correction) then relaxed it for up to 12 steps, towards 0.12 eV/Å. Atoms tagged 0 stayed where the potentials put them, and those tagged 2 moved as one body. The undoped stacks' and crystalline oxides' values were calculated beforehand in the DFT code, with the same PAW files. A threshold shift is the vacuum step of a blank, which is the same stack with a layer of HfO₂, less this stack's.", "check_against_measurements": "This method missed its check: for six elements, differences between mean shifts were 0.32 V off, where 0.25 was allowed and predicting no change gives 0.44. That supports a large change's direction, and not its size. The other quantities are unchecked. No measured shift was compared for Ag. No measured shift was compared for B.", "limits": "There is no silicon channel, gate metal or fixed charge, and the layer was put at the interface by hand. The potentials have no explicit long-range electrostatics. PET-MAD's energies favour large dipoles more than r²SCAN's do, so it probably exaggerates differences between layers. The slab's free faces can set its gap. The melt's height is fixed by an assumed volume for each oxide, which the added thickness mostly repeats.", "note": "This is one small glass. Its step scatters from glass to glass by 0.6 to 1.2 V, depending on the layer, so only the mean of many is a prediction. A state's shares are as the DFT code divides it among the atoms, and another division would give other shares.", "zero_of_the_shifts": "The blank only adds HfO₂ to HfO₂, which should shift nothing, yet its vacuum step lies 0.26 ± 0.05 V from that of the stack with no layer, for an unknown cause. So the zero of these shifts is unsure by about that much, and those from the blank were mostly more negative than the measured ones.", "threshold_shift_of_all_cells_V": {"mean": -0.613, "standard_error": 0.095, "cells": 127, "mean_from_the_stack_with_no_layer": -0.352}, "r2SCAN": {"vacuum_step_hafnia_less_silica_eV": -1.047, "slab_gap_eV": 3.507, "highest_filled_state_shares": {"O": 0.32, "Si": 0.01, "Hf": 0.02, "B": 0.0, "Ag": 0.65}, "lowest_empty_state_shares": {"O": 0.48, "Si": 0.02, "Hf": 0.33, "B": 0.03, "Ag": 0.14}, "threshold_shift_V": -0.044, "largest_force_left_eV_per_angstrom": 0.106, "dopants": {"Ag": {"effective_coordination_number": 2.23, "oxygen_bond_angstrom": 2.16, "share_of_its_oxygens_on_Si": 0.5, "share_of_its_oxygens_on_Hf": 0.75}, "B": {"effective_coordination_number": 2.91, "oxygen_bond_angstrom": 1.37, "share_of_its_oxygens_on_Si": 0.25, "share_of_its_oxygens_on_Hf": 0.69}}, "Si_O_Si_bridges": 45, "oxygens_on_one_Si": 6, "O_O_bonds": 0}, "structure_from_the_learned_potentials": {"cell_angstrom": [10.5, 10.5, 29.0], "elements": "O O O Si O O Si Si O O O O O O Si O O Si Si O O O Si O O Si Si Si Si O O O Si Si O O O O O O O O O Si O Si O O O O O O Si Si Si O Si O Si O Si O O Si O Si Si O O O O O O O Hf Hf O O O Hf O O O Hf O Hf Hf O O O O Hf O Hf O O Hf O Hf O Hf O O Hf O Hf O O O O O O Hf O O O O Hf Hf Hf O O O O O Hf O Hf O O O Hf Hf Hf O O Hf O Hf O O O O O O B O O O O Ag O O O B Ag B O B B O B", "tags": "010101000100110001111001111100000010100001110011001100111000000011110011212111122111122221111111211112222122122221112211222111121211211221221121111111111111111111", "positions_angstrom": [[1.491, 1.993, 8.936], [2.154, 4.396, 10.228], [9.067, 2.102, 5.43], [4.739, 9.17, 11.775], [9.126, 8.83, 7.588], [2.514, 5.817, 12.098], [10.117, 4.784, 8.312], [3.852, 3.66, 6.599], [1.049, 8.034, 7.655], [4.91, 8.61, 10.27], [8.272, 7.332, 5.588], [5.706, 0.946, 8.157], [7.396, 2.15, 9.876], [0.296, 10.139, 9.091], [5.2, 6.271, 7.214], [8.322, 10.027, 5.393], [3.523, 3.583, 8.159], [0.701, 0.947, 9.906], [1.806, 1.172, 14.732], [0.657, 4.367, 12.087], [8.824, 8.842, 11.905], [2.605, 4.09, 5.687], [10.39, 8.672, 8.591], [1.643, 0.473, 11.139], [9.268, 6.232, 11.91], [8.469, 2.1, 11.102], [7.602, 9.891, 11.557], [9.699, 4.709, 11.471], [1.323, 4.971, 6.062], [8.034, 4.657, 5.784], [4.728, 7.453, 6.208], [4.507, 6.543, 8.661], [7.152, 0.854, 8.908], [3.943, 8.838, 6.504], [2.526, 7.599, 10.157], [4.949, 4.838, 6.51], [9.901, 4.739, 9.873], [9.481, 3.463, 7.608], [6.614, 1.457, 5.712], [8.233, 0.871, 7.689], [0.058, 4.29, 5.322], [7.369, 10.078, 9.935], [2.536, 1.642, 13.318], [3.86, 7.88, 9.288], [1.112, 4.947, 7.69], [1.286, 8.006, 6.042], [9.911, 1.696, 10.504], [3.421, 2.304, 10.709], [4.82, 10.1, 6.077], [6.773, 6.34, 7.475], [8.616, 3.552, 11.828], [10.035, 7.734, 9.851], [9.26, 3.594, 5.991], [5.319, 1.043, 6.567], [2.669, 3.061, 9.45], [3.623, 8.18, 12.476], [2.944, 1.185, 11.815], [9.29, 6.03, 7.673], [9.034, 8.709, 5.963], [0.013, 8.662, 5.314], [8.076, 6.075, 6.591], [2.578, 8.879, 5.654], [1.52, 6.485, 5.565], [8.101, 0.973, 6.066], [6.288, 9.25, 12.293], [2.374, 7.395, 11.767], [9.887, 7.686, 11.451], [0.855, 7.885, 12.136], [3.565, 8.89, 8.083], [4.25, 2.17, 6.171], [4.182, 0.162, 11.893], [7.997, 0.886, 12.098], [6.948, 5.426, 22.98], [10.102, 3.745, 18.746], [4.236, 5.663, 23.079], [1.558, 7.394, 18.226], [0.522, 2.133, 15.049], [8.215, 2.132, 17.832], [7.768, 9.892, 14.799], [4.352, 1.761, 23.119], [8.26, 0.312, 23.122], [2.609, 4.146, 19.92], [5.077, 2.726, 18.885], [8.08, 9.223, 19.108], [1.347, 10.062, 14.531], [7.017, 7.354, 22.293], [1.454, 3.619, 21.51], [5.314, 7.376, 23.512], [0.034, 3.544, 23.099], [8.212, 7.257, 18.658], [7.988, 5.062, 17.518], [6.789, 3.401, 17.99], [5.578, 1.311, 17.058], [3.9, 4.932, 16.238], [9.402, 10.267, 18.333], [2.806, 1.018, 16.009], [9.61, 9.134, 22.914], [2.691, 6.974, 20.082], [3.891, 5.538, 19.435], [8.426, 1.315, 20.71], [9.788, 1.65, 19.046], [8.076, 8.112, 23.686], [8.363, 6.236, 21.148], [9.226, 5.163, 22.673], [5.743, 2.01, 21.686], [2.063, 0.194, 17.768], [2.766, 2.17, 22.037], [4.946, 5.45, 21.265], [2.19, 4.07, 16.072], [2.382, 5.076, 22.516], [3.03, 0.053, 23.279], [8.535, 9.067, 21.204], [6.438, 3.932, 21.531], [5.346, 3.406, 15.981], [3.476, 9.636, 20.958], [0.774, 1.821, 17.638], [10.309, 6.823, 23.159], [4.225, 8.99, 22.749], [6.625, 6.829, 17.556], [4.656, 9.179, 19.404], [4.683, 3.711, 23.594], [5.544, 0.071, 23.239], [8.071, 3.35, 22.578], [7.247, 4.122, 19.787], [0.237, 7.3, 19.738], [9.546, 5.682, 19.26], [5.349, 5.167, 17.781], [9.437, 1.855, 22.456], [3.099, 8.862, 18.157], [0.258, 0.406, 23.066], [0.302, 5.891, 17.585], [6.112, 10.039, 15.677], [6.88, 0.17, 21.613], [0.385, 3.678, 16.727], [1.26, 0.112, 19.592], [2.929, 7.404, 22.975], [1.739, 0.274, 21.546], [5.565, 1.295, 14.749], [1.346, 6.881, 21.767], [5.85, 8.825, 21.346], [0.351, 1.981, 20.941], [0.076, 5.13, 21.072], [0.888, 8.85, 21.882], [3.932, 0.643, 18.639], [9.344, 4.507, 15.638], [3.814, 7.793, 15.078], [2.443, 7.988, 15.144], [4.28, 6.498, 15.135], [2.998, 6.066, 17.659], [5.333, 7.309, 19.11], [9.279, 0.848, 14.955], [4.711, 8.814, 15.063], [7.625, 6.323, 15.684], [6.431, 10.341, 19.549], [4.825, 1.576, 18.271], [8.134, 7.804, 14.172], [5.395, 2.064, 15.799], [1.083, 9.081, 16.723], [1.804, 4.821, 11.473], [1.618, 9.06, 15.434], [6.597, 8.894, 17.366], [8.402, 5.293, 16.162]]}, "structure_after_r2SCAN": {"cell_angstrom": [10.5, 10.5, 29.0], "elements": "O O O Si O O Si Si O O O O O O Si O O Si Si O O O Si O O Si Si Si Si O O O Si Si O O O O O O O O O Si O Si O O O O O O Si Si Si O Si O Si O Si O O Si O Si Si O O O O O O O Hf Hf O O O Hf O O O Hf O Hf Hf O O O O Hf O Hf O O Hf O Hf O Hf O O Hf O Hf O O O O O O Hf O O O O Hf Hf Hf O O O O O Hf O Hf O O O Hf Hf Hf O O Hf O Hf O O O O O O B O O O O Ag O O O B Ag B O B B O B", "tags": "010101000100110001111001111100000010100001110011001100111000000011110011212111122111122221111111211112222122122221112211222111121211211221221121111111111111111111", "positions_angstrom": [[1.491, 1.993, 8.936], [2.18, 4.32, 10.283], [9.067, 2.102, 5.43], [4.802, 9.147, 11.755], [9.126, 8.83, 7.588], [2.557, 5.807, 12.09], [10.117, 4.784, 8.312], [3.852, 3.66, 6.599], [1.049, 8.034, 7.655], [4.95, 8.595, 10.247], [8.272, 7.332, 5.588], [5.706, 0.946, 8.157], [7.419, 2.163, 9.851], [0.295, 10.129, 9.126], [5.2, 6.271, 7.214], [8.322, 10.027, 5.393], [3.523, 3.583, 8.159], [0.722, 0.947, 9.921], [2.062, 1.373, 14.576], [0.66, 4.4, 12.111], [8.904, 8.894, 11.833], [2.605, 4.09, 5.687], [10.39, 8.672, 8.591], [1.721, 0.51, 11.121], [9.277, 6.248, 11.875], [8.482, 2.113, 11.087], [7.643, 9.903, 11.532], [9.712, 4.721, 11.472], [1.323, 4.971, 6.062], [8.034, 4.657, 5.784], [4.728, 7.453, 6.208], [4.507, 6.543, 8.661], [7.152, 0.854, 8.908], [3.943, 8.838, 6.504], [2.548, 7.595, 10.156], [4.949, 4.838, 6.51], [9.943, 4.726, 9.875], [9.481, 3.463, 7.608], [6.614, 1.457, 5.712], [8.233, 0.871, 7.689], [0.058, 4.29, 5.322], [7.376, 10.077, 9.914], [2.742, 1.858, 13.154], [3.875, 7.883, 9.286], [1.112, 4.947, 7.69], [1.286, 8.006, 6.042], [9.937, 1.695, 10.528], [3.57, 2.246, 10.557], [4.82, 10.1, 6.077], [6.773, 6.34, 7.475], [8.624, 3.565, 11.812], [10.071, 7.702, 9.829], [9.26, 3.594, 5.991], [5.319, 1.043, 6.567], [2.691, 3.038, 9.432], [3.674, 8.165, 12.443], [3.073, 1.211, 11.714], [9.29, 6.03, 7.673], [9.034, 8.709, 5.963], [0.013, 8.662, 5.314], [8.076, 6.075, 6.591], [2.578, 8.879, 5.654], [1.52, 6.485, 5.565], [8.101, 0.973, 6.066], [6.354, 9.218, 12.264], [2.41, 7.381, 11.763], [9.922, 7.685, 11.429], [0.888, 7.868, 12.127], [3.565, 8.89, 8.083], [4.25, 2.17, 6.171], [4.262, 0.142, 11.857], [7.99, 0.902, 12.065], [7.297, 5.665, 22.741], [10.426, 3.977, 18.548], [4.585, 5.902, 22.841], [1.903, 7.61, 17.983], [0.788, 2.335, 14.909], [8.59, 2.399, 17.534], [8.024, 10.132, 14.615], [4.702, 1.999, 22.88], [8.609, 0.55, 22.883], [2.951, 4.372, 19.67], [5.443, 2.918, 18.652], [8.421, 9.433, 18.882], [1.64, 10.256, 14.346], [7.366, 7.592, 22.054], [1.803, 3.858, 21.272], [5.663, 7.615, 23.274], [0.383, 3.782, 22.86], [8.544, 7.483, 18.398], [8.337, 5.284, 17.298], [7.137, 3.631, 17.739], [5.922, 1.498, 16.814], [4.226, 5.141, 16.0], [9.694, 10.518, 18.098], [3.105, 1.225, 15.809], [9.959, 9.372, 22.676], [3.024, 7.186, 19.836], [4.237, 5.758, 19.195], [8.766, 1.566, 20.478], [10.117, 1.89, 18.818], [8.425, 8.35, 23.447], [8.712, 6.475, 20.91], [9.575, 5.402, 22.434], [6.092, 2.248, 21.447], [2.415, 0.428, 17.587], [3.116, 2.408, 21.798], [5.295, 5.689, 21.026], [2.53, 4.26, 15.871], [2.731, 5.314, 22.278], [3.38, 0.291, 23.04], [8.884, 9.306, 20.965], [6.787, 4.17, 21.292], [5.696, 3.614, 15.762], [3.82, 9.86, 20.716], [1.143, 2.069, 17.471], [10.658, 7.062, 22.92], [4.574, 9.229, 22.51], [6.944, 7.042, 17.33], [5.007, 9.384, 19.171], [5.032, 3.949, 23.355], [5.893, 0.31, 23.0], [8.42, 3.589, 22.339], [7.58, 4.337, 19.545], [0.566, 7.543, 19.48], [9.883, 5.919, 19.028], [5.68, 5.374, 17.548], [9.786, 2.094, 22.217], [3.451, 9.076, 17.925], [0.607, 0.644, 22.828], [0.656, 6.09, 17.353], [6.342, 10.243, 15.445], [7.229, 0.409, 21.374], [0.709, 3.916, 16.529], [1.57, 0.301, 19.371], [3.278, 7.642, 22.736], [2.088, 0.512, 21.307], [5.834, 1.507, 14.5], [1.695, 7.119, 21.529], [6.2, 9.063, 21.107], [0.703, 2.215, 20.703], [0.427, 5.372, 20.833], [1.237, 9.088, 21.643], [4.294, 0.847, 18.417], [9.669, 4.728, 15.401], [4.049, 7.988, 14.858], [2.679, 8.162, 15.007], [4.543, 6.705, 14.881], [3.356, 6.29, 17.414], [5.684, 7.512, 18.9], [9.535, 1.079, 14.87], [4.921, 9.033, 14.829], [7.844, 6.433, 15.431], [6.785, 10.567, 19.304], [5.196, 1.769, 18.039], [8.437, 8.044, 14.173], [5.726, 2.277, 15.559], [1.373, 9.328, 16.558], [1.824, 4.803, 11.501], [1.891, 9.268, 15.271], [6.854, 9.09, 17.121], [8.699, 5.473, 15.925]]}, "run_times": ["melt and quench of 2 cells with the learned potential PET-MAD, 64 runs (162 atoms): 2,825 to 5,617 s each on 4 vCPUs (AMD EPYC, Intel Xeon).", "r²SCAN relaxation, 127 runs (162 atoms): 125 to 1,172 s each on 16 vCPUs (AMD EPYC, Intel Xeon).", "HSE06 single point, 4 runs (162 atoms): 470 to 717 s each on 16 vCPUs (AMD EPYC, Intel Xeon)."]}